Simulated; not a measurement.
{"formula": "WRh5Zn4", "space_group": "P4/mmm", "property": "Bader charges", "method": {"name": "r²SCAN, with Bader's analysis of the density", "program": "our DFT code", "known_error": "In our tests on over 100 crystals, our DFT code's and VASP's mean charges of an element differed by 0.01 e in the median, and by about 0.3 e at most, in perchlorates, where our DFT code's match a calculation with all the electrons."}, "notes": ["Sites are numbered by element in the order of the structure's list, and are given only where an element's atoms differ by 0.05 e or more.", "A Bader charge is not an oxidation state: in a salt it's usually smaller, and in an alloy it also counts how the atoms share the space.", "Our own script averages the atoms' charges, and gives any maximum of the density on a bond between two like atoms of a non-metal or metalloid to those atoms.", "Electrons between the atoms, as in an electride, count as an atom's unless the density has a maximum there.", "The values leave out spin–orbit coupling."], "values": {"mean_charges_e": {"W": 0.86, "Rh": -0.53, "Zn": 0.45}, "charges_of_unlike_sites_e": {"Rh1": -0.47, "Rh2": -0.61, "Rh3": -0.48}, "mean_basin_volumes_Å3": {"W": 14.0, "Rh": 16.0, "Zn": 10.4}}, "structure": {"cell": {"a": 2.911, "c": 15.987}, "sites": [["W", "1a", 0, 0, 0], ["Rh", "1d", 0.5, 0.5, 0.5], ["Rh", "2h", 0.5, 0.5, 0.1095], ["Rh", "2h", 0.5, 0.5, 0.3063], ["Zn", "2g", 0, 0, 0.2111], ["Zn", "2g", 0, 0, 0.4033]], "relaxed_in": "r²SCAN", "starting_structure": "a calculated one from the Alexandria database"}, "ground_state": {"method": "r²SCAN", "program": "our DFT code", "energy_above_hull_meV_per_atom": 59, "magnetic_order": "none"}, "run_times": {"this_property": ["Our DFT code, r²SCAN single point with Bader charges (10 atoms, 676 k-points): 29 s on 4 vCPUs (AMD EPYC)."]}}